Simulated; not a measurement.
{"formula": "BiIn2RuO8", "space_group": "Cmmm", "property": "Mössbauer parameters", "of": {"nucleus": "99Ru"}, "method": {"name": "r²SCAN", "program": "dft", "known_error": "In our tests its isomer shifts missed 11 measured ones by 0.06 mm/s on average, of a range of 1.9."}, "notes": ["The parameters are for atoms at rest. Velocities are for the γ ray of 89.4 keV. The coupling is eQVzz, for the excited level's tabulated quadrupole moment Q of +231 mb (Stone, IAEA, INDC(NDS)-0833, 2021).", "The hyperfine field rests on the calculated magnetic order, leaves out its orbital and dipolar parts, which can be as large, and isn't given as a value. In our tests on two oxides, with parallel spins, it was 0.9 and 2.9 times the measured one.", "The isomer shift is against Ru metal, from the density at the nucleus by a straight line that is fitted to the measured shifts of 11 sites. Four of those are complex ions, which we calculated in salts of our own choice. We haven't compared this nucleus's calculated couplings with measured ones.", "Spin–orbit coupling is left out, which can move the gradients at and beside Bi and In. In our tests it moved some heavy elements' by next to nothing, and Bi's in Bi₂Se₃ by over half.", "The gradients are those of the magnetic state, whose order, uneven filling of the orbitals or slight distortion can give a site a gradient or an asymmetry that the structure's symmetry forbids.", "The gradient at Ru depends on how its open d shell is filled, which spin–orbit coupling, left out here, can change. In our tests on four salts of Fe with nearly degenerate d orbitals, the splittings were mostly 1.6 to 3 times too large.", "The remaining notes are on the crystal's structure and ground state.", "The magnetic orders were compared without spin–orbit coupling, which is strong on Ru, and can change which is lowest.", "r²SCAN can choose the wrong magnetic order, or give one to a crystal that really has none."], "caution": "The crystal's structure or ground state is in some doubt; see the notes after the results.", "structure": {"cell": {"a": 6.729, "b": 6.881, "c": 6.532}, "sites": [["Bi", "2a", 0, 0, 0], ["In", "4l", 0, 0.5, 0.2555], ["Ru", "2d", 0, 0, 0.5], ["O", "4g", 0.3076, 0, 0], ["O", "4h", 0.2799, 0, 0.5], ["O", "8n", 0, 0.1855, 0.2711]], "relaxed_in": "r²SCAN", "starting_structure": "a calculated one from the Alexandria database"}, "values": {"sites": {"Ru": {"isomer_shift_mm_per_s": 0.11, "quadrupole_coupling_mm_per_s": -1.45, "Vzz_1e21_V_per_m2": -18.7, "asymmetry": 0.38, "Vzz_axis": "along c", "contact_hyperfine_field_T": null}}}, "ground_state": {"method": "r²SCAN", "program": "dft", "energy_above_hull_meV_per_atom": 42, "magnetic_order": "antiferromagnetic"}, "notes_on_the_results": {"notes": ["At Ru the calculation gives a contact hyperfine field of size 19.5 T.", "By Löwdin's projections, Ru's d orbitals hold 6.01 electrons, and dxy + dx²−y² − (dxz + dyz)/2 − dz² is −0.39, with z along the axis of Vzz. These counts move charge from anions to cations, so they compare only between sites with like neighbours, and to about 0.03 electron. A positive imbalance makes Vzz more positive, but uneven p orbitals, which aren't counted, often outweigh it.", "The remaining notes are on the crystal's structure and ground state.", "Without a U, the gap in r²SCAN of a compound with moments on an open d shell can be several times too narrow."]}, "run_times": {"this_property": ["r²SCAN single point with electric field gradients (24 atoms, 288 k-points, spin-polarised): 60 s on 16 vCPUs (Intel Xeon).", "r²SCAN single point (24 atoms, 288 k-points, spin-polarised): 71 s on 16 vCPUs (AMD EPYC).", "Together these used 35 vCPU-minutes."]}}